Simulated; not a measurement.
{"formula": "MoS2", "space_group": "P6_3/mmc", "property": "point defect", "of": {"defect": "Ce on Mo's site"}, "method": {"name": "r²SCAN+rVV10 supercell at one k-point, searched from several starting structures in PBEsol, corrected for its size, and set against HSE06's band edges", "program": "VASP 6.6.1, with our DFT code for the band edges and the permittivity, and pydefect 0.10.1 for the correction", "known_error": "Levels of a 4f shell weren't checked against measurement, but in r²SCAN Eu's lay 1.1 and 2.9 eV nearer the valence band, in two crystals, than an empirical model of spectra puts them; formation energies were 0.5 eV off for Schottky and Frenkel pairs, nearly all in halides, and a like calculation of neutral oxygen vacancies was 0.8 eV off."}, "notes": ["Charges from +2 to −2 were calculated, in a supercell of 54 atoms whose images lie 9.5 Å apart. There, at one mean-value k-point, away from Γ, VASP relaxed 21 defect structures with PBEsol, and then, with r²SCAN+rVV10, the best at each charge that the defect held. A relaxation stops, often at its first step in the second functional, once it is predicted to gain under 4 meV more in the first or 8 meV in the second, and that gain is counted. One that runs out of steps may have up to 50 meV left. The size correction (after Kumagai and Oba) uses a static permittivity of 5.8 to 14.8 by axis.", "Each charge's spin was chosen at a k-point that splits degenerate levels, and in PBEsol unless another came close there, so a higher one may be the true one. An electron that might trap itself beside it wasn't sought. Only the nearest neighbours are listed, so longer bonds may be left out."], "caution": "Some of these results are doubtful; see the notes after them.", "structure": {"cell": {"a": 3.173, "c": 12.435}, "sites": [["Mo", "2c", "1/3", "2/3", 0.25], ["S", "4f", "1/3", "2/3", 0.6249]], "relaxed_in": "r²SCAN+rVV10", "starting_structure": "a measured one from the Crystallography Open Database"}, "values": {"stable_charges": null, "transition_levels": null, "formation_energy_with_fermi_level_at_valence_band_top_eV": null, "formation_energy_with_fermi_level_in_mid_gap_eV": null}, "ground_state": {"method": "r²SCAN+rVV10", "program": "our DFT code", "energy_above_hull_meV_per_atom": 0, "magnetic_order": "none"}, "notes_on_the_results": {"notes": ["The band edges are HSE06's, by our DFT code, 1.5 eV apart. Aligned by the mean electrostatic potential, HSE06's valence-band top lies 0.28 eV below r²SCAN+rVV10's, and its conduction-band bottom 0.18 eV above r²SCAN+rVV10's, whose gap is 1.02 eV with the supercell's settings. Unless it is said below, a deep level stays put while those edges move, so its depth changes by that edge's shift.", "The defect's levels aren't settled, since not every starting structure settled in the search for a distortion that traps a hole there.", "What follows is what came out all the same, and none of it is settled. As the Fermi level rises through the gap, the defect's charge goes from 0 to −1, then −2. (0/−1) lies 0.30 eV above the valence-band top and 1.18 eV below the conduction-band bottom. (−1/−2) lies 0.75 eV above the valence-band top and 0.72 eV below the conduction-band bottom.", "At a charge of 0, it has 6 S at 2.61 Å, where Mo had 6 S at 2.40 Å. At a charge of −1, with one unpaired electron and 77% of the atoms' spin on six Mo and one Ce, it has 6 S at 2.61 Å, where Mo had 6 S at 2.40 Å. At a charge of −2, it has 6 S at 2.62 Å, where Mo had 6 S at 2.40 Å.", "Formation energy, not settled: 4.19 eV with the Fermi level in mid-gap (4.63 eV at the valence-band top and 2.73 eV at the conduction-band bottom), under the conditions of growth that favour the defect most, with chemical potentials, counted from the elements at 0 K, of −6.09 eV for Ce and −2.85 eV for Mo, in equilibrium with solid CeS₂ from the Materials Project.", "At a charge of −2 the defect can capture a hole from the valence-band top, which frees 0.75 eV. Its luminescence isn't settled, since its levels aren't, so these numbers are only for information. The atoms then move, by 0.4 amu^½ Å in mass-weighted distance, and give 0.01 eV to phonons, so the emission peaks at 0.74 eV. They relax too little within the cell for the phonons' energy to be told from noise, but by a classical estimate the band is 0.06 eV wide at half its height at 300 K. As it came, that energy is 40 meV, for a Huang–Rhys factor of 0.3, which is only for information. The two states' parabolas cross 10.6 eV up, which is the classical barrier to capture without light. Any error in HSE06's gap passes into these energies.", "Where Ce has a partly filled d or f shell, its levels are less sure, since r²SCAN misplaces such a shell. The spin isn't settled, since with two unpaired electrons the charge of 0 lies only about 0.08 eV higher than with none. Spin–orbit coupling is left out, though it is strong in the f shell of Ce. Not every starting structure settled in the search for a distortion that traps a hole at a charge of 0, so a lower state at a charge of +1 may have been missed.", "No functional gave this defect settled charges or levels, so there are none to compare. The defect wasn't calculated in DD-RSH-CAM.", "Across a series of dopants on Mo's site in this crystal, r²SCAN+rVV10, HSE06 and DD-RSH-CAM agree on the trend of the levels that all three give as values. Among 20 dopants, 224 pairs of those levels have the same charges and lie at least 5% of the gap apart in some functional, and all three put 224 of these pairs in the same order. That leaves out any level that one of them doesn't settle, on which they may agree less. On whether a dopant can turn positive, negative, both or neither anywhere in the gap, they agree for 19 of the 20 whose stable charges all three give.", "The remaining notes are on the crystal's structure and ground state.", "At its size, the gap in r²SCAN+rVV10 is typically 20 to 40% too narrow, by our tests, and can be under half the real one."]}, "run_times": {"this_property": ["Our DFT code, r²SCAN single point, 2 runs (6 atoms): 4 s (98 k-points) and 9 s (432 k-points) on 4 vCPUs (Intel Xeon).", "Our DFT code, r²SCAN single point with band energies, 4 runs (6 atoms): from 7 s (98 k-points, bands at 8 k-points) to 11 s (98 k-points, bands at 79 k-points) on 4 vCPUs (Intel Xeon), summing to 34 s.", "Our DFT code, HSE06 single point with band energies (6 atoms, 243 k-points, bands at 4 k-points): 47 s on 16 vCPUs (Intel Xeon).", "Our DFT code, r²SCAN DFPT Γ-point phonons, permittivity and Born charges with their ground state (6 atoms, 243 k-points, further k-points of its own for the field's response): 12 s on 16 vCPUs (Intel Xeon).", "pydefect, finite-size charge corrections, 23 runs: 2 to 3 s each on 4 vCPUs, summing to 50 s.", "Its runs, timed or not, include those on the perfect crystal, and any on an element, but not those behind its hull of competing phases."]}}